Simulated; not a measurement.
{"formula": "Sc5Rh6In", "space_group": "Cmmm", "property": "electric field gradients and quadrupole couplings", "method": {"name": "r²SCAN", "program": "dft", "known_error": "In our tests on 74 crystals, 83 quadrupole couplings of various elements lay typically 10% from the measured ones, and within 25% four times in five, though small ones can be far off."}, "notes": ["Spin–orbit coupling is left out, which can move the gradients at and beside In. In our tests it moved some heavy elements' by next to nothing, and Bi's in Bi₂Se₃ by over half."], "caution": "Some of these results are doubtful; see the notes after them.", "structure": {"cell": {"a": 4.517, "b": 13.562, "c": 6.446}, "sites": [["Sc", "2a", 0, 0, 0], ["Sc", "4i", 0, 0.3333, 0], ["Sc", "4j", 0, 0.337, 0.5], ["Rh", "4l", 0, 0.5, 0.2433], ["Rh", "8n", 0, 0.1686, 0.2491], ["In", "2d", 0, 0, 0.5]], "relaxed_in": "r²SCAN", "starting_structure": "a calculated one from the Alexandria database"}, "values": {"sites": null}, "ground_state": {"method": "r²SCAN", "program": "dft", "energy_above_hull_meV_per_atom": 8, "magnetic_order": "none"}, "notes_on_the_results": {"notes": ["The gradients are for atoms at rest. Vzz is the tensor's principal value of largest size, in 10²¹ V/m², and η its asymmetry. C_Q is the size of eQVzz/h, for ¹¹⁵In, which has spin 9/2 and Q = +772 mb (Stone, IAEA, INDC(NDS)-0833, 2021). A site's number counts its element's sites in the structure's order. None is given as a value, since a gradient at In didn't settle.", "The gradient at In didn't settle, since its Vzz of about −0.25 changes by 0.10 on a coarser mesh of k-points.", "Vzz at other sites: Sc1 −1.20, Sc2 −0.44, Sc3 −0.35, Rh1 +3.56 (with η = 0.88, so of unsure sign), Rh2 −2.53.", "At another element's site that isn't called unsure, a coarser mesh of k-points may change the gradient by up to a quarter, or by 0.04 × 10²¹ V/m² where it is small."]}, "run_times": {"this_property": ["r²SCAN single point with electric field gradients (12 atoms, 960 k-points): 17 s on 16 vCPUs (AMD EPYC).", "r²SCAN single point with electric field gradients (12 atoms, 432 k-points): 32 s on 4 vCPUs (AMD EPYC).", "Together these used 6.7 vCPU-minutes."]}}